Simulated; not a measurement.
{"formula": "Ag2CdSiTe2Se2", "space_group": "C2", "property": "phonon spectrum", "method": {"name": "harmonic phonons by finite displacements in r²SCAN+rVV10", "program": "The DFT code for the forces and phonopy 4.13 for the dynamical matrices, with our own scripts for the force constants, their interpolation and the sums", "known_error": "In our tests of r²SCAN on insulators without moments, the highest optical frequency at Γ, without any longitudinal shift, was typically 1.3% from the measured one (91 crystals) and the entropy at 298 K 1.2% (62), with nine in ten within about 6 and 4%, but one soft polar mode was 30% too low. Those tests had phonopy's usual interpolation, and not this one, which hasn't been tested against measurement. It's least sure for the softest sound waves, which it can make too stiff or too soft, and so for the displacements, above all in layers, chains or molecules."}, "notes": ["The force constants are from frozen waves at 6 distinct wavevectors, on a superlattice that is at least 12 Å across. One further wave was calculated apart, and the interpolation doesn't use it.", "The LO–TO splitting is from Born charges and ε∞ found by perturbation theory with r²SCAN.", "The optical frequencies at Γ are without the shift of the longitudinal modes.", "The sums over the modes are given whether or not the crystal survives to each temperature, and leave out anharmonicity and thermal expansion.", "An instability between the calculated wavevectors could be missed, as could a weak one to a uniform strain.", "The Debye temperature is that of a Debye spectrum with the same mean frequency, and can lie far from the usual one, which rests on the sound waves.", "Wavevectors q are in the reciprocal axes of the conventional cell.", "The values leave out spin–orbit coupling.", "The remaining notes are on the crystal's structure and ground state.", "r²SCAN+rVV10 puts Cu's and Ag's filled d levels too high, so such a compound's gap is typically 0.6 to 1.1 eV too narrow, and can close.", "With spin–orbit coupling a gap in r²SCAN+rVV10 is usually too narrow, so it needn't be nearer the real one than the gap without."], "values": {"has_imaginary_modes": false, "highest_frequency_cm-1": 413, "optical_frequencies_at_gamma_cm-1": [26, 28, 37, 58, 60, 64, 111, 117, 122, 133, 133, 144, 148, 159, 167, 172, 177, 186, 338, 355, 401], "highest_longitudinal_frequency_at_gamma_cm-1": 413, "frequencies_at_zone_boundary_cm-1": {"q = (1, 0, 0)": [15, 23, 25, 32, 33, 53, 56, 56, 84, 96, 121, 126, 135, 139, 142, 146, 156, 169, 170, 172, 188, 345, 363, 411], "q = (1, 0, 1/2)": [15, 27, 32, 33, 47, 54, 63, 68, 94, 102, 112, 116, 126, 138, 140, 145, 157, 171, 173, 176, 188, 338, 364, 402], "q = (1/2, 1/2, 0)": [20, 28, 30, 35, 45, 57, 62, 68, 88, 102, 108, 120, 130, 136, 141, 143, 162, 167, 173, 176, 188, 340, 368, 399], "q = (1/2, 1/2, 1/2)": [20, 28, 32, 33, 35, 44, 49, 56, 94, 108, 116, 124, 132, 135, 141, 144, 162, 165, 169, 176, 190, 347, 369, 411], "q = (0, 0, 1/2)": [21, 25, 33, 36, 42, 58, 62, 67, 87, 100, 110, 114, 137, 137, 141, 142, 161, 167, 174, 176, 187, 347, 364, 398]}, "dispersion_cm-1": {"(ζ, 0, 0)": {"ζ = 0": [0, 0, 0, 26, 28, 37, 58, 60, 65, 114, 117, 123, 133, 133, 144, 149, 159, 167, 174, 177, 186, 341, 355, 409], "ζ = 1/4": [11, 12, 20, 27, 30, 35, 58, 59, 64, 112, 118, 124, 133, 135, 144, 148, 157, 167, 174, 176, 186, 341, 356, 409], "ζ = 1/2*": [17, 18, 27, 29, 29, 44, 57, 58, 65, 109, 120, 125, 133, 137, 143, 148, 155, 168, 173, 174, 187, 343, 359, 409], "ζ = 3/4*": [19, 22, 24, 31, 32, 51, 56, 56, 74, 102, 121, 126, 134, 139, 142, 147, 155, 169, 171, 172, 188, 344, 362, 410], "ζ = 1": [15, 23, 25, 32, 33, 53, 56, 56, 84, 96, 121, 126, 135, 139, 142, 146, 156, 169, 170, 172, 188, 345, 363, 411]}, "(0, ζ, 0)": {"ζ = 0": [0, 0, 0, 26, 28, 37, 58, 60, 64, 111, 122, 124, 133, 136, 144, 148, 159, 171, 172, 178, 186, 338, 369, 401], "ζ = 1/4*": [17, 22, 30, 31, 38, 47, 57, 61, 67, 111, 117, 121, 132, 134, 145, 145, 159, 172, 172, 176, 187, 339, 369, 399], "ζ = 1/2*": [18, 26, 33, 35, 45, 58, 60, 69, 85, 103, 109, 120, 131, 135, 141, 144, 164, 165, 172, 177, 188, 340, 369, 398], "ζ = 3/4*": [16, 25, 29, 35, 40, 56, 58, 61, 85, 101, 116, 125, 133, 137, 142, 144, 158, 168, 171, 174, 188, 343, 366, 405], "ζ = 1": [15, 23, 25, 32, 33, 53, 56, 56, 84, 96, 121, 126, 135, 139, 142, 146, 156, 169, 170, 172, 188, 345, 363, 411]}, "(0, 0, ζ)": {"ζ = 0": [0, 0, 0, 26, 28, 37, 58, 60, 64, 112, 117, 128, 133, 133, 144, 149, 160, 167, 175, 177, 186, 350, 355, 401], "ζ = 1/8*": [11, 14, 24, 29, 31, 36, 58, 59, 65, 111, 118, 126, 131, 135, 144, 148, 160, 168, 175, 176, 186, 350, 356, 401], "ζ = 1/4*": [19, 21, 30, 34, 36, 49, 59, 60, 67, 109, 117, 120, 133, 137, 143, 145, 160, 169, 174, 176, 186, 349, 360, 399], "ζ = 3/8*": [22, 24, 31, 36, 40, 56, 62, 66, 76, 106, 111, 116, 136, 137, 140, 144, 161, 168, 174, 176, 187, 348, 362, 398], "ζ = 1/2": [21, 25, 33, 36, 42, 58, 62, 67, 87, 100, 110, 114, 137, 137, 141, 142, 161, 167, 174, 176, 187, 347, 364, 398]}}, "density_of_states": {"bin_width_cm-1": 25, "percent_of_modes": [6, 16, 12, 3, 12, 17, 14, 7, 0, 0, 0, 0, 0, 4, 4, 1, 4]}, "mean_frequency_cm-1": 136, "mean_frequency_by_element_cm-1": {"Ag": 77, "Cd": 89, "Si": 331, "Te": 110, "Se": 148}, "debye_temperature_of_the_mean_frequency_K": 261, "widest_gap_cm-1": 147, "branch_groups": [{"branches": 20, "range_cm-1": [0, 178], "kinetic_energy_percent": {"Ag": 30, "Te": 28, "Se": 25, "Cd": 15}}, {"branches": 1, "range_cm-1": [186, 190], "kinetic_energy_percent": {"Se": 66, "Te": 25}}, {"branches": 2, "range_cm-1": [337, 369], "kinetic_energy_percent": {"Si": 87}}, {"branches": 1, "range_cm-1": [398, 413], "kinetic_energy_percent": {"Si": 84, "Se": 16}}], "zero_point_energy_meV_per_atom": 25.3, "vibrational_free_energy_meV_per_atom": {"50 K": 23, "100 K": 15, "200 K": -14, "298 K": -54, "600 K": -220, "1000 K": -499}, "vibrational_entropy_J_per_K_mol_atoms": {"50 K": 9.9, "100 K": 20.3, "200 K": 34.5, "298 K": 43.7, "600 K": 60.6, "1000 K": 73.3}, "isochoric_heat_capacity_J_per_K_mol_atoms": {"50 K": 11.6, "100 K": 18.1, "200 K": 22.4, "298 K": 23.7, "600 K": 24.6, "1000 K": 24.8}, "isochoric_specific_heat_at_298_K_J_per_g_K": 0.246, "mean_on_site_force_constant_N_per_m": {"Ag": 53, "Cd": 71, "Si": 198, "Te": 119, "Se": 128}, "rms_displacement_along_one_axis_at_298_K_Å": {"Ag": 0.211, "Cd": 0.164, "Si": 0.113, "Te": 0.149, "Se": 0.142}, "rms_displacement_along_one_axis_at_0_K_Å": {"Ag": 0.058, "Cd": 0.05, "Si": 0.051, "Te": 0.044, "Se": 0.047}, "rms_displacement_by_axis_at_298_K_Å": {"Ag": {"a": 0.208, "b": 0.222, "c": 0.207}, "Cd": {"a": 0.177, "b": 0.154, "c": 0.155}, "Si": {"a": 0.115, "b": 0.112, "c": 0.114}, "Te": {"a": 0.15, "b": 0.153, "c": 0.157}, "Se": {"a": 0.132, "b": 0.144, "c": 0.143}}}, "structure": {"cell": {"a": 13.541, "b": 6.044, "c": 6.004, "beta": 114.75}, "sites": [["Ag", "4c", 0.2487, 0, 0.2842], ["Cd", "2a", 0, 0.533, 0], ["Si", "2b", 0, 0.051, 0.5], ["Te", "4c", 0.1277, 0.8039, 0.8387], ["Se", "4c", 0.1102, 0.253, 0.3738]], "relaxed_in": "r²SCAN+rVV10", "starting_structure": "a calculated one from the Open Quantum Materials Database"}, "ground_state": {"method": "r²SCAN+rVV10", "program": "dft", "energy_above_hull_meV_per_atom": 60, "magnetic_order": "none"}, "notes_on_the_results": {"notes": ["For the interpolation, each force constant, apart from the dipoles' part, which is summed by Ewald's method, is shared among its pair's periodic images, with weights that fall as the seventh power of their distance, and the shares are then adjusted to meet Born and Huang's conditions of rotational invariance and zero stress. That leaves the modes at the superlattice's own wavevectors as they were calculated.", "Calculated apart, the lowest mode is 11 cm⁻¹ at q = (1/4, 0, 0), where the interpolation gives 10.", "The zone's boundary is listed only where a wave doubles the cell. The softest mode there has 66% of its kinetic energy on Ag, 22% on Te and 12% on Se. Ag moves furthest.", "The dispersion's lines are in the reciprocal axes of the conventional cell, and run from Γ up to the wave that doubles the primitive cell. A point with * is interpolated, which is least sure for the lowest branches, and can make a real mode imaginary, or an imaginary one real. At ζ = 0 the longitudinal modes have their shift for that direction."]}, "run_times": {"this_property": ["r²SCAN+rVV10 single point, 128 runs: from 14 s (8 atoms, 256 k-points) to 8.5 min (64 atoms, 49 k-points) on 16 vCPUs (AMD EPYC), summing to 2.7 h.", "r²SCAN DFPT permittivity and Born charges with their ground state (8 atoms, 96 k-points, 320-point k-mesh for the density and further k-points of its own for the field's response): 3.1 min on 4 vCPUs (AMD EPYC 9R05).", "phonopy, phonon spectrum and thermal properties from given force constants (8 atoms): 4 s on 4 vCPUs (AMD EPYC).", "phonopy, phonon spectrum and thermal properties from given force constants (8 atoms): 16 s on 1 vCPU (Intel Xeon).", "phonopy, phonon density of states from given force constants (8 atoms): 7 s on 1 vCPU (Intel Xeon).", "phonopy, phonon dispersion from given force constants (8 atoms): 1 s on 1 vCPU (Intel Xeon).", "Together these used 43 vCPU-hours."]}}